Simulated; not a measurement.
{"step": "CH3CH2CH3* → CH3CH2CH2* + H*", "face": "Pt(111)", "about": "Part of a network of reactions for the thermal atomic layer deposition of Pt on itself. The slab was cut from the crystal at rev-vdW-DF2's lattice (a = 3.954 Å), and is 6.8 Å thick, with its lowest 50% of atoms held. In rev-vdW-DF2's tests of this slab with Cl, CO and an adatom, a finer k-mesh than the energies' moved an energy of adsorption by up to 0.02 eV (1.5%), a wider cell (where the site was the same) by 0.03 eV (1.7%), and more held layers by 0.04 eV (2.7%), where the percentages are of those energies' mean size.", "method": "Plane-wave PAW DFT in our DFT code. rev-vdW-DF2 made the structures and vibrations, from starts that learned potentials proposed, and r²SCAN+rVV10, optB88-vdW and RPBE are single points on those structures. optB88-vdW is close kin to rev-vdW-DF2, so their agreement shows little, and RPBE has no dispersion, so it binds large fragments too weakly. A star marks what is adsorbed. Each fragment is alone in its cell on a clean face, where a film that grows is crowded and rough. Energies are electronic, with no zero-point energy unless they say so. The slab is Pt76, with its lowest 38 atoms held, in a cell of 1.29 nm² by 25 Å, with a dipole correction. Its k-mesh is 2×2 shifted for structures and 3×3 shifted for energies, which are extrapolated from a Gaussian smearing of 0.2 eV. Each energy had a search for lower electronic states. rev-vdW-DF2's also tested for a magnet, and the other methods have spin only where it found one. Wavenumbers are with the slab held still, so by the reduced mass the stretch of a bond to one of its atoms is too low, by up to about half where that atom is much the lighter. Reactants and products are each at their lowest found, and apart, from runs that aren't among those timed here. Free molecules and solids were relaxed in rev-vdW-DF2 too, in cells and meshes of their own, and each method has one cutoff for them and the slab. Atoms count as bonded within 1.22 times the sum of their covalent radii plus 0.1 Å, and hollows of different stacking aren't told apart.", "search": "The learned potential PET-MAD began 18 scans and 40 guesses with the bonds half made, and refined the lowest, which it also tried at 24 other places. Another learned potential climbed from 32 copies of the lowest tops. DFT tried 3 of the lowest paths, and a lower one may exist. Moves between sites and conformers are taken to be faster than the step. One calculator jumped between all these structures, which is the likely cause of any warning on its trajectory's energy.", "known_errors": ["Against 15 barriers of small molecules on Ru, Rh, Ir and NiAl, derived from measurements (three are those of functionals that match molecular beams, one of them RPBE), the mean absolute error was 0.41 eV (46% of the mean size) in rev-vdW-DF2, 0.50 (55%) in r²SCAN+rVV10, 0.35 (39%) in optB88-vdW and 0.16 (18%) in RPBE. On average rev-vdW-DF2 put the 7 from the gas 0.56 eV (77%) too low, the 5 splittings on the surface 0.29 eV (31%) too low and the 3 recombinations 0.28 eV (22%) too high. In rev-vdW-DF2, 29 differences between them of over 0.2 eV (0.87 on average) were 58% off, and 86% had the right sign. So rev-vdW-DF2 missed our pass mark (0.2 eV and 25%, with differences under 50% off and 85% right in sign). RPBE met it. Trends between faces are barely tested. No measured case had a halogen, a precursor or a large ligand, or was on Mo or a silicide.", "A random 162 steps were searched again on PET-MAD alone, about three times as hard and from another seed. In rev-vdW-DF2 its top was over 0.1 eV lower (about 14% of a typical barrier) in 24, and that much higher in 11. Only 10 of the lower ones were converged saddles that lead to the products, and those were at most 0.5 eV lower.", "As a test of the program alone, VASP made r²SCAN+rVV10 single points on the same structures for 1099 steps of smaller fragments without spin. Its barriers differed from our DFT code's by a mean 0.004 eV (0.6% of their mean size), and by at most 0.03."], "outcome": "The top is a saddle that was converged on DFT's forces, with a negative curvature along its mode. DFT relaxations from its two sides gave the structures before and after it. Those could stop at 0.05 eV/Å, so either may be a shelf and no true minimum.", "top_above_the_reactants_eV": {"rev-vdW-DF2": 0.64, "r²SCAN+rVV10": 0.56, "optB88-vdW": 0.76, "RPBE": 0.9, "range": "0.34 eV, 48% of their mean size (0.20 eV without RPBE)"}, "top_above_the_free_molecule_eV": {"rev-vdW-DF2": 0.21, "r²SCAN+rVV10": 0.0, "optB88-vdW": 0.25, "RPBE": 1.17, "range": "1.17 eV, 287% of their mean size (0.25 eV without RPBE)", "signs": "too near zero to tell"}, "reaction_energy_eV": {"rev-vdW-DF2": -0.12, "r²SCAN+rVV10": -0.28, "optB88-vdW": -0.02, "RPBE": 0.18, "range": "0.46 eV, 307% of their mean size (0.26 eV without RPBE)", "signs": "differ, but only by RPBE's"}, "rates": {"about": "By transition-state theory, at kT/h over the highest in free energy of the top and the two sides, with no tunnelling, diffusion or count of equivalent paths. Where two fragments meet, a constant is per site, and is to be multiplied by both coverages. The adsorbate's atoms vibrate harmonically on a rigid slab, with imaginary modes and those under 50 cm⁻¹ raised to that, which understates the entropy of what is loosely bound.", "°C": [200, 300, 400], "forward": {"rev-vdW-DF2_zero_point_change_to_the_top_eV": -0.12, "rev-vdW-DF2_prefactor_over_the_top_at_300_°C_per_s": "9.7e+11", "log10_rate_constant_per_s": {"rev-vdW-DF2": [6.4, 7.4, 8.1], "r²SCAN+rVV10": [7.3, 8.1, 8.7], "optB88-vdW": [5.2, 6.4, 7.3], "RPBE": [3.6, 5.1, 6.2], "range": [3.7, 3.0, 2.5], "range_without_RPBE": [2.1, 1.7, 1.4]}}, "backward": {"rev-vdW-DF2_zero_point_change_to_the_top_eV": 0.02, "rev-vdW-DF2_prefactor_over_the_top_at_300_°C_per_s": "1.3e+13", "log10_rate_constant_per_s": {"rev-vdW-DF2": [4.9, 6.3, 7.4], "r²SCAN+rVV10": [4.0, 5.6, 6.8], "optB88-vdW": [4.7, 6.2, 7.3], "RPBE": [5.2, 6.6, 7.6], "range": [1.2, 1.0, 0.8], "range_without_RPBE": [0.9, 0.7, 0.6]}}, "from_the_gas": {"about": "Of an ideal gas that is trapped at every collision, and then either leaves or takes this step, on 15 sites a nm².", "collisions_per_site_and_s_at_10_Pa": [12000.0, 11000.0, 10000.0], "log10_chance_per_collision": {"rev-vdW-DF2": [-4.4, -4.1, -3.9], "r²SCAN+rVV10": [-2.2, -2.3, -2.3], "optB88-vdW": [-4.9, -4.5, -4.2], "RPBE": [-14.7, -12.7, -11.1], "range": [12.5, 10.4, 8.8], "range_without_RPBE": [2.7, 2.2, 1.9]}}}, "in_rev-vdW-DF2": {"apart": {"CH3CH2CH3*": "no bond to the slab", "CH3CH2CH2*": "C to 1 Pt", "H*": "H to 3 Pt"}, "along_the_path": {"before": {"eV_against_the_top_on_the_structures_mesh": -0.66, "parting_C8–H9_Å": 1.11, "bonded": "no bond to the slab"}, "top": {"eV_against_the_top_on_the_structures_mesh": 0.0, "parting_C8–H9_Å": 1.53, "bonded": "C to 1 Pt; H to 1 Pt"}, "after": {"eV_against_the_top_on_the_structures_mesh": -0.6, "parting_C8–H9_Å": 2.59, "bonded": "C to 1 Pt; H to 3 Pt"}}, "at_the_top": {"bonds_to_the_slab_Å": {"C8–Pt(s)": [2.27], "H9–Pt(s)": [1.65]}, "own_bonds_Å": {"C1–C5": 1.52, "C5–C8": 1.51}, "bader_charge_e": 0.2, "bader_charges_e": {"C1": 0.01, "C5": 0.06, "C8": -0.1}, "work_function_eV": {"clean": 5.95, "with_it": 5.24}, "d_band_centre_of_the_bonded_atoms_when_clean_eV": -2.18, "largest_move_of_a_slab_atom_Å": 0.17, "wavenumbers_cm-1": "921i 37 72 86 125 169 253 355 367 464 704 768 866 968 999 1063 1128 1173 1235 1317 1353 1391 1393 1411 1431 1818 2792 2885 2912 2952 2965 3006 3020", "structure_Å": "C1 0.00 0.00 3.34; H2 0.24 -0.47 2.36; H3 -0.54 -0.75 3.93; H4 0.96 0.21 3.84; C5 -0.83 1.26 3.15; H6 -1.78 1.02 2.63; H7 -1.12 1.66 4.14; C8 -0.12 2.40 2.44; H9 0.79 1.75 1.39; H10 -0.72 3.32 2.39; H11 0.85 2.65 2.89; Pt(s) -0.14 2.33 0.16"}}, "notes": ["In RPBE the reactant lies above the free molecule at this structure, so that method's rates here mean little.", "No barrier was sought between the gas and its adsorbed state."], "run_times": ["a search for a fragment's poses with the learned potential PET-MAD (87 atoms): 706 s on 16 vCPUs (Intel Xeon).", "a search for a step's saddles with the learned potential PET-MAD (87 atoms): 990 s on 16 vCPUs (Intel Xeon).", "rev-vdW-DF2 search for a saddle and its ends in our DFT code, with the learned potential PET-MAD choosing the steps (87 atoms): 2,800 s on 16 vCPUs (Intel Xeon).", "rev-vdW-DF2 relaxation of a slab in our DFT code (76 atoms): 85 s on 16 vCPUs (Intel Xeon).", "rev-vdW-DF2 single point on a slab in our DFT code, with a search for lower electronic states, 3 runs (76 to 87 atoms): 26 to 1,098 s each on 16 vCPUs (AMD EPYC, Intel Xeon).", "r²SCAN+rVV10 single point on a slab in our DFT code, with a search for lower electronic states, 2 runs (76 to 87 atoms): 201 to 980 s each on 16 vCPUs (AMD EPYC, Intel Xeon).", "optB88-vdW single point on a slab in our DFT code, with a search for lower electronic states, 2 runs (76 to 87 atoms): 106 to 209 s each on 16 vCPUs (AMD EPYC, Intel Xeon).", "RPBE single point on a slab in our DFT code, with a search for lower electronic states, 2 runs (76 to 87 atoms): 88 to 105 s each on 16 vCPUs (AMD EPYC, Intel Xeon).", "searches for saddles and their ends with a learned potential, and not DFT (87 atoms): 19 s on one shared H100.", "rev-vdW-DF2 force constants of an adsorbate by finite differences in our DFT code, 2 runs (87 atoms): 967 to 1,028 s each on 16 vCPUs (AMD EPYC)."]}